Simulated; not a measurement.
{"formula": "Ba2Mn2O5", "space_group": "Pbam", "property": "Raman spectrum", "method": {"name": "harmonic modes at Γ, from force constants by displacements in r²SCAN+U, and Raman tensors by perturbation theory in PBEsol, with Placzek's formula for a powder's areas at 532 nm and 300 K, off resonance", "program": "The DFT code, with our own scripts for the modes, their symmetries and their areas", "known_error": "In our tests on 11 magnets with a gap, ten of them with a U, half of 62 measured Raman lines were met within 1.2%, and nine in ten within 3.8%."}, "notes": ["Strongest means of largest area. Widths aren't calculated, and a narrow line may stand taller.", "At third order the DFT code takes a magnet only in a GGA without a U, whose gap is usually far too narrow, and the response may then be several times too large. So the lines' areas, the permittivity and any longitudinal frequency are unsettled, and nothing that rests on them counts as a value.", "Only a few kinds of bond are examined in naming a mode's motion, so it may also stretch others.", "Scattering by magnons is left out.", "The remaining notes are on the crystal's structure and ground state.", "In our tests on oxides, the gap in r²SCAN with a U missed measured ones by 0.5 eV on average, and was about as often too wide as too narrow.", "r²SCAN+U can choose the wrong magnetic order, or give one to a crystal that really has none."], "caution": "Some of these results are doubtful; see the notes after them.", "values": {"lines_allowed_by_symmetry": 24, "strongest_line_cm-1": null, "strongest_line_percent_of_area": null, "strongest_line_efficiency_1e-9_per_cm_per_sr": null, "total_efficiency_1e-9_per_cm_per_sr": null, "lines": [{"frequency_cm-1": 74, "symmetry": "Ag", "area_percent_of_strongest": null, "kinetic_energy_and_motion": "Ba 76%, Mn 16%"}, {"frequency_cm-1": 82, "symmetry": "B2g", "area_percent_of_strongest": null, "kinetic_energy_and_motion": "Ba 82%"}, {"frequency_cm-1": 106, "symmetry": "B3g", "area_percent_of_strongest": null, "kinetic_energy_and_motion": "Ba 100%"}, {"frequency_cm-1": 110, "symmetry": "B1g", "area_percent_of_strongest": null, "kinetic_energy_and_motion": "Ba 90%"}, {"frequency_cm-1": 111, "symmetry": "Ag", "area_percent_of_strongest": null, "kinetic_energy_and_motion": "Ba 89%"}, {"frequency_cm-1": 125, "symmetry": "B1g", "area_percent_of_strongest": null, "kinetic_energy_and_motion": "Ba 97%"}, {"frequency_cm-1": 178, "symmetry": "Ag", "area_percent_of_strongest": null, "kinetic_energy_and_motion": "Mn 40%, O 38%, Ba 22%"}, {"frequency_cm-1": 180, "symmetry": "B2g", "area_percent_of_strongest": null, "kinetic_energy_and_motion": "Mn 59%, O 23%, Ba 18%"}, {"frequency_cm-1": 183, "symmetry": "B1g", "area_percent_of_strongest": null, "kinetic_energy_and_motion": "Mn 66%, O 32%"}, {"frequency_cm-1": 203, "symmetry": "B3g", "area_percent_of_strongest": null, "kinetic_energy_and_motion": "Mn 81%, O 19%"}, {"frequency_cm-1": 226, "symmetry": "Ag", "area_percent_of_strongest": null, "kinetic_energy_and_motion": "O 96%"}, {"frequency_cm-1": 234, "symmetry": "B1g", "area_percent_of_strongest": null, "kinetic_energy_and_motion": "O 62%, Mn 34%"}, {"frequency_cm-1": 251, "symmetry": "Ag", "area_percent_of_strongest": null, "kinetic_energy_and_motion": "O 50%, Mn 42%"}, {"frequency_cm-1": 300, "symmetry": "B1g", "area_percent_of_strongest": null, "kinetic_energy_and_motion": "O 66%, Mn 32%"}, {"frequency_cm-1": 307, "symmetry": "Ag", "area_percent_of_strongest": null, "kinetic_energy_and_motion": "O 58%, Mn 42%"}, {"frequency_cm-1": 339, "symmetry": "B3g", "area_percent_of_strongest": null, "kinetic_energy_and_motion": "O 89%"}, {"frequency_cm-1": 348, "symmetry": "B2g", "area_percent_of_strongest": null, "kinetic_energy_and_motion": "O 75%, Mn 24%"}, {"frequency_cm-1": 370, "symmetry": "B1g", "area_percent_of_strongest": null, "kinetic_energy_and_motion": "O 68%, Mn 30%"}, {"frequency_cm-1": 377, "symmetry": "Ag", "area_percent_of_strongest": null, "kinetic_energy_and_motion": "O 65%, Mn 34%"}, {"frequency_cm-1": 430, "symmetry": "B1g", "area_percent_of_strongest": null, "kinetic_energy_and_motion": "O 82%, Mn 17%"}, {"frequency_cm-1": 440, "symmetry": "B3g", "area_percent_of_strongest": null, "kinetic_energy_and_motion": "O 92%; stretches Mn–O"}, {"frequency_cm-1": 456, "symmetry": "B2g", "area_percent_of_strongest": null, "kinetic_energy_and_motion": "O 94%; stretches Mn–O"}, {"frequency_cm-1": 507, "symmetry": "Ag", "area_percent_of_strongest": null, "kinetic_energy_and_motion": "O 83%, Mn 17%; stretches Mn–O"}, {"frequency_cm-1": 583, "symmetry": "B1g", "area_percent_of_strongest": null, "kinetic_energy_and_motion": "O 88%; stretches Mn–O"}], "optical_modes_by_where_symmetry_allows_them": {"Raman": "8Ag + 8B1g + 4B2g + 4B3g", "infrared": "4B1u + 9B2u + 9B3u", "neither Raman nor infrared": "5Au"}, "mean_electronic_permittivity_in_PBEsol": null}, "structure": {"cell": {"a": 5.757, "b": 11.357, "c": 3.884}, "sites": [["Ba", "4g", 0.2431, 0.1316, 0], ["Mn", "4h", 0.2288, 0.872, 0.5], ["O", "2b", 0, 0, 0.5], ["O", "4g", 0.2373, 0.3887, 0], ["O", "4h", 0.0193, 0.2642, 0.5]], "relaxed_in": "r²SCAN+U (U = 1.7 eV on Mn)", "starting_structure": "a guess, made by putting other elements into another crystal's structure, and relaxing or resizing it with learned potentials"}, "ground_state": {"method": "r²SCAN+U", "program": "dft", "energy_above_hull_meV_per_atom": 22, "magnetic_order": "antiferromagnetic"}, "notes_on_the_results": {"notes": ["Those differ slightly, which adds to the error of any difference between the runs, and can by itself fail a check.", "By the unsettled areas, the line of largest area, at 583 cm⁻¹ and of symmetry B1g, has an efficiency of 22711 × 10⁻⁹ per cm and steradian, and 43% of the area of all the lines. Together, they have 53008 × 10⁻⁹ per cm and steradian.", "The line at 507 cm⁻¹ is 84% as strong as the strongest, so a small error could make them change places.", "In the vibration at 583 cm⁻¹, with the largest move of an atom taken as 0.1 Å, the first-order changes of length include −0.12 to +0.12 Å for Mn–O (1.90 to 2.11 Å long, and changing most at 1.90).", "For the three strongest lines by the unsettled areas, the sites with at least 15% of the kinetic energy are: O3 (87%) in the B1g line at 583 cm⁻¹; O3 (82%) and Mn (17%) in the Ag line at 507 cm⁻¹; Mn (42%) and O2 (40%) in the Ag line at 251 cm⁻¹. An element's sites are numbered in the structure's order.", "With a least direct gap of only 1.12 eV in PBEsol, the Raman strengths are rough, and in our test a gap of 1.2 eV gave ZnO the wrong strongest line. They grow fast as a gap narrows, so any error in the gap shows in them, and a laser of 2.33 eV that is near the real gap, or above it, gives other strengths, by resonance.", "A separate calculation of its harmonic spectrum, by frozen waves, found no imaginary mode at its own wavevectors.", "The remaining notes are on the crystal's structure and ground state.", "The crystal lies 22 meV per atom above another structure of this formula, one from our own calculations in space group Ama2.", "In rougher runs, whose k-points may differ, another magnetic order lies only 1.4 meV per Mn below the one that is given, and has a gap in r²SCAN+U that is about 1.0 eV narrower."]}, "run_times": {"this_property": ["r²SCAN+U finite-difference Γ-point phonons with their ground state (36 atoms, 36 k-points, spin-polarised): 4.3 min on 16 vCPUs (AMD EPYC).", "PBEsol single point (36 atoms, 16 k-points, spin-polarised): 33 s on 4 vCPUs (Intel Xeon).", "PBEsol DFPT Raman tensors and χ⁽²⁾ with their ground state (36 atoms, 24 k-points, 192-point k-mesh for the field's response in a reduced basis, spin-polarised): 84 min on 32 vCPUs (Intel Xeon).", "PBEsol single point (36 atoms, 16 k-points, spin-polarised): 83 s on 4 vCPUs (Intel Xeon).", "PBEsol single point (36 atoms, 80 k-points, spin-polarised): 32 s on 16 vCPUs (AMD EPYC).", "PBEsol single point with band energies, 3 runs (36 atoms, 80 k-points, spin-polarised): from 54 s (bands at 59 k-points) to 86 s (bands at 13 k-points) on 16 vCPUs, summing to 3.7 min.", "Together these used 47 vCPU-hours."]}}